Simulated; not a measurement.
{"formula": "Nb4AuGeC2", "space_group": "P-6m2", "property": "relaxed structure and formation energy", "method": {"name": "r²SCAN", "program": "dft", "known_error": "On alloys and other crystals with few anions or none in our tests, it missed measured formation enthalpies by 0.05 eV per atom and volumes by 1.5% on average. Its competing phases and elements may have used any of our builds. Put on one zero, their energies agreed within 0.13 meV per atom in nine of ten, but about one magnetic run in fifty ended in another state."}, "notes": ["A learned potential took the relaxation's first steps, and DFT finished it. No distortion of lower symmetry was looked for, except any that an order of spins or orbitals brings, so the crystal may be unstable against one.", "The values with spin–orbit coupling rest on a further run, with no atom moved. All the others leave it out.", "The hull is built from a list of measured and predicted phases of these elements, in the same method. Most of those were relaxed by a learned potential and then loosely by DFT, which in a few left the potential's cell as it was.", "In our tests the cohesive energies of 22 transition metals missed by 0.4 eV per atom on average, and a compound carries its elements' errors in proportion.", "The states at the Fermi level are averaged over about 0.1 eV.", "A label such as Nb1 counts that element's sites, in the structure's order.", "Our list of phases has no other structure of this formula, so none was compared."], "values": {"formation_energy_eV_per_atom": -0.523, "energy_above_hull_meV_per_atom": 55, "cohesive_energy_eV_per_atom": 6.55, "band_gap_eV": 0.0, "states_at_fermi_level_per_eV_per_atom": 0.62, "unenhanced_sommerfeld_coefficient_mJ_per_K2_per_mol_of_atoms": 1.46, "density_g_per_cm3": 9.39, "volume_Å3_per_atom": 14.71, "magnetic_order": "none", "formation_energy_with_spin_orbit_eV_per_atom": -0.53, "band_gap_with_spin_orbit_eV": 0.0, "states_at_fermi_level_with_spin_orbit_per_eV_per_atom": 0.56, "dimensions_of_bonding": 3, "is_polar": false, "nearest_neighbours_Å": {"Nb–C": 2.18, "Nb–Ge": 2.73, "Nb–Au": 2.9}, "neighbours": {"Nb1": "3 C at 2.21 Å, 3 Ge at 2.73 Å and 9 Nb (3 at 2.98 and 6 at 3.22 Å)", "Nb2": "3 C at 2.18 Å, 3 Au at 2.90 Å and 9 Nb (3 at 2.98 and 6 at 3.22 Å)", "Au": "6 Nb at 2.90 Å and 6 Au at 3.22 Å [anticuboctahedron]", "Ge": "6 Nb at 2.73 Å [distorted trigonal prism]", "C": "6 Nb (3 at 2.18 and 3 at 2.21 Å) [CNb₆ octahedron, angles 85 to 95°]"}, "shortest_distances_of_other_pairs_Å": {"Ge–Ge": 3.22}, "lowest_mixture_of_other_formulas": [{"formula": "Nb6C5", "space_group": "P3_112", "share_of_atoms": 0.412, "formation_energy_eV_per_atom": -0.702, "structure_is_by_analogy": true}, {"formula": "Nb3GeC", "space_group": "Cmcm", "share_of_atoms": 0.25, "formation_energy_eV_per_atom": -0.636, "structure_is_by_analogy": true}, {"formula": "Nb10Ge6C", "space_group": "P-31m", "share_of_atoms": 0.212, "formation_energy_eV_per_atom": -0.607, "structure_is_from": "the Materials Project"}, {"formula": "Au", "share_of_atoms": 0.125}], "energy_above_that_mixture_meV_per_atom": 55}, "structure": {"cell": {"a": 3.222, "c": 13.09}, "sites": [["Nb", "2g", 0, 0, 0.3473], ["Nb", "2h", "1/3", "2/3", 0.1698], ["Au", "1a", 0, 0, 0], ["Ge", "1d", "1/3", "2/3", 0.5], ["C", "2i", "2/3", "1/3", 0.2563]], "relaxed_in": "r²SCAN", "before_relaxation": {"source": "a calculated one from the Open Quantum Materials Database", "space_group": "P-6m2", "cell": {"a": 3.217, "c": 13.351}, "sites": [["Nb", "2g", 0, 0, 0.3457], ["Nb", "2h", "1/3", "2/3", 0.1688], ["Au", "1a", 0, 0, 0], ["Ge", "1d", "1/3", "2/3", 0.5], ["C", "2i", "2/3", "1/3", 0.255]]}}, "notes_on_the_results": {"notes": ["Through its 3 C, each Nb shares edges with 3 Nb, and corners with 9 Nb (Nb–C–Nb 94 to 179°). That count leaves out Au and Ge.", "The formation energy is relative to bcc Nb, fcc Au, diamond Ge and graphite.", "No lower state came from starting with parallel spins."]}, "run_times": {"relaxation_and_ground_state": ["The learned potential PET-MAD, first guess at the structure, which DFT may not use (8 atoms): 8 s on 4 vCPUs (Intel Xeon).", "r²SCAN single point, 5 runs (8 atoms): from 10 s (363 k-points, light settings) to 19 s (900 k-points) on 4 vCPUs (AMD EPYC), summing to 65 s.", "r²SCAN relaxation (8 atoms, 432 k-points, 5 steps): 19 s on 4 vCPUs (AMD EPYC).", "r²SCAN single point with band energies (8 atoms, 432 k-points, bands at 150 k-points): 26 s on 4 vCPUs (AMD EPYC).", "r²SCAN single point with density of states (8 atoms, 243 k-points, 1,944-point k-mesh for the density of states): 24 s on 4 vCPUs (AMD EPYC).", "r²SCAN+SOC single point with density of states (8 atoms, 243 k-points, 1,944-point k-mesh for the density of states): 20 s on 16 vCPUs (AMD EPYC).", "Together these used 15 vCPU-minutes."]}}